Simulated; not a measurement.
{"step": "SiCH3* + H* → CH4* + Si*", "face": "Ni(111)", "about": "Part of a network of reactions for the thermal atomic layer deposition of Ni on itself. The slab was cut from the crystal at rev-vdW-DF2's lattice (a = 3.497 Å), and is 6.1 Å thick, with its lowest 50% of atoms held. It's a magnet in rev-vdW-DF2, with up to 0.7 μB on an atom, and the learned potentials that proposed its structures take no spin. In rev-vdW-DF2's tests of this slab with Cl, CO and an adatom, a finer k-mesh than the energies' moved an energy of adsorption by up to 0.01 eV (0.8%), a wider cell (where the site was the same) by 0.007 eV (0.4%), and more held layers by 0.01 eV (0.6%), where the percentages are of those energies' mean size. r²SCAN+rVV10 makes the clean slab a stronger magnet than rev-vdW-DF2 does (0.81 μB an atom against 0.65), and can stand apart on it: counted from CH₄ and H₂, it puts a C atom 0.48 eV higher, against at most 0.13 on the pure metals without spin.", "method": "Plane-wave PAW DFT in our DFT code. rev-vdW-DF2 made the structures and vibrations, from starts that learned potentials proposed, and r²SCAN+rVV10, optB88-vdW and RPBE are single points on those structures. optB88-vdW is close kin to rev-vdW-DF2, so their agreement shows little, and RPBE has no dispersion, so it binds large fragments too weakly. A star marks what is adsorbed. Each fragment is alone in its cell on a clean face, where a film that grows is crowded and rough. Energies are electronic, with no zero-point energy unless they say so. The slab is Ni64, with its lowest 32 atoms held, in a cell of 0.85 nm² by 22.5 Å, with a dipole correction. Its k-mesh is 2×2 shifted for structures and 3×3 shifted for energies, which are extrapolated from a Gaussian smearing of 0.2 eV. Each energy had a search for lower electronic states. rev-vdW-DF2's also tested for a magnet, and the other methods have spin only where it found one. Wavenumbers are with the slab held still, so by the reduced mass the stretch of a bond to one of its atoms is too low, by up to about half where that atom is much the lighter. Reactants and products are each at their lowest found, and apart, from runs that aren't among those timed here. Atoms count as bonded within 1.22 times the sum of their covalent radii plus 0.1 Å, and hollows of different stacking aren't told apart.", "search": "The learned potential PET-MAD began 18 scans and 40 guesses with the bonds half made, and refined the lowest, which it also tried at 24 other places. Another learned potential climbed from 32 copies of the lowest tops. DFT tried 3 of the lowest paths, and a lower one may exist. Moves between sites and conformers are taken to be faster than the step. One calculator jumped between all these structures, which is the likely cause of any warning on its trajectory's energy.", "known_errors": ["Against 15 barriers of small molecules on Ru, Rh, Ir and NiAl, derived from measurements (three are those of functionals that match molecular beams, one of them RPBE), the mean absolute error was 0.41 eV (46% of the mean size) in rev-vdW-DF2, 0.50 (55%) in r²SCAN+rVV10, 0.35 (39%) in optB88-vdW and 0.16 (18%) in RPBE. On average rev-vdW-DF2 put the 7 from the gas 0.56 eV (77%) too low, the 5 splittings on the surface 0.29 eV (31%) too low and the 3 recombinations 0.28 eV (22%) too high. In rev-vdW-DF2, 29 differences between them of over 0.2 eV (0.87 on average) were 58% off, and 86% had the right sign. So rev-vdW-DF2 missed our pass mark (0.2 eV and 25%, with differences under 50% off and 85% right in sign). RPBE met it. Trends between faces are barely tested. No measured case had a halogen, a precursor or a large ligand, or was on Mo or a silicide.", "A random 162 steps were searched again on PET-MAD alone, about three times as hard and from another seed. In rev-vdW-DF2 its top was over 0.1 eV lower (about 14% of a typical barrier) in 24, and that much higher in 11. Only 10 of the lower ones were converged saddles that lead to the products, and those were at most 0.5 eV lower.", "As a test of the program alone, VASP made r²SCAN+rVV10 single points on the same structures for 1099 steps of smaller fragments without spin. Its barriers differed from our DFT code's by a mean 0.004 eV (0.6% of their mean size), and by at most 0.03."], "outcome": "The top is a saddle that was converged on DFT's forces, with a negative curvature along its mode. DFT relaxations from its two sides gave the structures before and after it. Those could stop at 0.05 eV/Å, so either may be a shelf and no true minimum.", "top_above_the_reactants_eV": {"rev-vdW-DF2": 2.21, "r²SCAN+rVV10": 2.33, "optB88-vdW": 2.23, "RPBE": 2.23, "range": "0.12 eV, 5% of their mean size (0.12 eV without RPBE)"}, "reaction_energy_eV": {"rev-vdW-DF2": 0.75, "r²SCAN+rVV10": 0.85, "optB88-vdW": 0.65, "RPBE": 0.59, "range": "0.26 eV, 37% of their mean size (0.20 eV without RPBE)", "signs": "agree"}, "rates": {"about": "By transition-state theory, at kT/h over the highest in free energy of the top and the two sides, with no tunnelling, diffusion or count of equivalent paths. Where two fragments meet, a constant is per site, and is to be multiplied by both coverages. The adsorbate's atoms vibrate harmonically on a rigid slab, with imaginary modes and those under 50 cm⁻¹ raised to that, which understates the entropy of what is loosely bound.", "°C": [200, 300, 400], "forward": {"rev-vdW-DF2_zero_point_change_to_the_top_eV": -0.07, "rev-vdW-DF2_prefactor_over_the_top_at_300_°C_per_s": "6.3e+12", "log10_rate_constant_per_s": {"rev-vdW-DF2": [-10.2, -6.1, -3.2], "r²SCAN+rVV10": [-11.4, -7.1, -4.1], "optB88-vdW": [-10.3, -6.2, -3.3], "RPBE": [-10.3, -6.2, -3.3], "range": [1.2, 1.0, 0.9], "range_without_RPBE": [1.2, 1.0, 0.9]}}, "backward": {"rev-vdW-DF2_zero_point_change_to_the_top_eV": -0.13, "rev-vdW-DF2_prefactor_over_the_top_at_300_°C_per_s": "3.3e+10", "log10_rate_constant_per_s": {"rev-vdW-DF2": [-3.6, -1.1, 0.6], "r²SCAN+rVV10": [-3.8, -1.3, 0.4], "optB88-vdW": [-4.8, -2.2, -0.3], "RPBE": [-5.4, -2.7, -0.7], "range": [1.8, 1.6, 1.3], "range_without_RPBE": [1.2, 1.1, 0.9]}}}, "in_rev-vdW-DF2": {"apart": {"SiCH3*": "Si to 3 Ni", "H*": "H to 3 Ni", "CH4*": "no bond to the slab", "Si*": "Si to 3 Ni"}, "along_the_path": {"before": {"eV_against_the_top_on_the_structures_mesh": -2.22, "parting_C1–Si5_Å": 1.87, "forming_C1–H6_Å": 3.94, "bonded": "Si to 3 Ni; H to 3 Ni"}, "top": {"eV_against_the_top_on_the_structures_mesh": 0.0, "parting_C1–Si5_Å": 2.19, "forming_C1–H6_Å": 1.44, "bonded": "Si to 3 Ni; H to 1 Ni"}, "after": {"eV_against_the_top_on_the_structures_mesh": -1.45, "parting_C1–Si5_Å": 4.9, "forming_C1–H6_Å": 1.1, "bonded": "Si to 3 Ni"}}, "at_the_top": {"bonds_to_the_slab_Å": {"Si5–Ni(s)": [2.2, 2.2, 2.29], "H6–Ni(s)": [1.77]}, "own_bonds_Å": {"C1–H2": 1.1, "C1–H3": 1.1, "C1–H4": 1.1, "C1–Si5": 2.19, "Si5–H6": 1.76}, "bader_charge_e": 0.57, "bader_charges_e": {"C1": -0.38, "H2": 0.05, "H3": 0.06, "H4": 0.07, "Si5": 0.82, "H6": -0.04}, "work_function_eV": {"clean": 5.33, "with_it": 4.43}, "d_band_centre_of_the_bonded_atoms_when_clean_eV": -1.46, "moment_of_the_cell_μB": {"clean": 41.45, "with_it": 40.0}, "largest_move_of_a_slab_atom_Å": 0.07, "wavenumbers_cm-1": "1208i 72 117 135 195 207 277 432 460 810 874 1104 1298 1390 1491 2912 2996 3061", "structure_Å": "C1 0.00 0.00 3.21; H2 -0.70 -0.70 3.69; H3 0.09 0.95 3.76; H4 1.00 -0.47 3.17; Si5 -1.37 0.79 1.70; H6 0.16 -0.09 1.79; Ni(s) -2.58 -0.01 0.04; Ni(s) -0.01 0.00 0.03; Ni(s) -1.28 2.23 0.04"}}, "run_times": ["a search for a fragment's poses with the learned potential PET-MAD (69 atoms): 186 s on 16 vCPUs (Intel Xeon).", "a search for a step's saddles with the learned potential PET-MAD (70 atoms): 1,338 s on 16 vCPUs (AMD EPYC).", "rev-vdW-DF2 search for a saddle and its ends in our DFT code, with the learned potential PET-MAD choosing the steps (70 atoms): 4,487 s on 16 vCPUs (AMD EPYC).", "rev-vdW-DF2 relaxation of a slab in our DFT code (64 atoms): 78 s on 16 vCPUs (AMD EPYC).", "rev-vdW-DF2 single point on a slab in our DFT code, with a search for lower electronic states, 3 runs (64 to 70 atoms): 145 to 195 s each on 16 vCPUs (AMD EPYC, Intel Xeon).", "r²SCAN+rVV10 single point on a slab in our DFT code, with a search for lower electronic states, 2 runs (64 to 70 atoms): 550 to 851 s each on 16 vCPUs (AMD EPYC, Intel Xeon).", "optB88-vdW single point on a slab in our DFT code, with a search for lower electronic states, 2 runs (64 to 70 atoms): 158 to 184 s each on 16 vCPUs (AMD EPYC, Intel Xeon).", "RPBE single point on a slab in our DFT code, with a search for lower electronic states, 2 runs (64 to 70 atoms): 140 to 316 s each on 16 vCPUs (AMD EPYC, Intel Xeon).", "searches for saddles and their ends with a learned potential, and not DFT (70 atoms): 24 s on one shared H100.", "rev-vdW-DF2 force constants of an adsorbate by finite differences in our DFT code (70 atoms): 1,272 s on 16 vCPUs (AMD EPYC)."]}